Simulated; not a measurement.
{"formula": "ThU4O10", "space_group": "C2", "property": "magnetic ground state among collinear orders", "method": {"name": "r²SCAN+U (U = 1 eV on uranium)", "program": "dft", "known_error": "On oxides and halides of Ce and uranium we have tested it on only two measured magnets, which are too few to give its error."}, "notes": ["The moments are spins alone, and a site's is that within a sphere whose radius is about 0.4 of its atom's shortest bond.", "A label such as U2 counts that element's sites, in the structure's order.", "The values with spin–orbit coupling rest on a further run, with no atom moved and the spins started along c. All the others leave it out. A small change in an actinide's spin doesn't show that the coupling matters little.", "The moments on uranium are the spins alone, without the orbital moment, which opposes the spin and is usually as large or larger. The real moments on uranium, and their order, may be quite different, or they may vanish.", "In our tests on UO₂, CeO₂ and CeF₃, the gap in r²SCAN+U was about 1 to 3 eV too narrow (against the measured gaps in Chen and Kaltsoyannis, J. Phys. Chem. C 126, 11426, 2022; Lukens et al., Chemical Science, 2023; and Itoh et al., Journal of Luminescence, 2009).", "With spin–orbit coupling a gap in r²SCAN+U is usually too narrow, so it needn't be nearer the real one than the gap without."], "caution": "Some of these results are doubtful; see the notes after them.", "values": {"magnetic_order": "ferromagnetic", "kind_of_order_is_decided_in_this_method": false, "net_moment_μB_per_formula_unit": 8.0, "magnetisation_T": 0.45, "site_moments_μB": {"U2": 1.71, "U1": 1.71}, "with_spin_orbit": {"sizes_of_spin_moments_μB": {"U": 1.61}, "net_spin_moment_μB_per_formula_unit": 7.6}, "without_it_on_the_same_k_points": {"sizes_of_spin_moments_μB": {"U": 1.71}, "net_spin_moment_μB_per_formula_unit": 8.0}, "list_of_orders_from_another_structure_or_filling": [{"order": "spins opposed in half of the U–U pairs at 3.87 Å, all at 5.45 Å and none at 5.56 Å", "energy_meV_per_magnetic_atom": -7.4}, {"order": "spins opposed in half of the U–U pairs at 3.87 Å, none at 5.45 Å and all at 5.56 Å", "energy_meV_per_magnetic_atom": -3.0}, {"order": "spins opposed in none of the U–U pairs at 3.87 Å, none at 5.45 Å and all at 5.56 Å", "energy_meV_per_magnetic_atom": 0.0}, {"order": "parallel spins", "energy_meV_per_magnetic_atom": 0}, {"order": "spins opposed in all of the U–U pairs at 3.87 Å, none at 5.45 Å and all at 5.56 Å", "energy_meV_per_magnetic_atom": 11.6}]}, "structure": {"cell": {"a": 27.703, "b": 3.904, "c": 3.903, "beta": 98.02}, "sites": [["Th", "2a", 0, 0, 0], ["U", "4c", 0.1012, 0.4839, 0.6149], ["U", "4c", 0.2003, 0.9859, 0.2153], ["O", "4c", 0.0514, 0.005, 0.5481], ["O", "4c", 0.0514, 0.5028, 0.0449], ["O", "4c", 0.1507, 0.4604, 0.1859], ["O", "4c", 0.1508, 0.9604, 0.6859], ["O", "4c", 0.25, 0.0102, 0.7491]], "relaxed_in": "r²SCAN+U (U = 1 eV on uranium)", "starting_structure": "a calculated one from the Materials Project"}, "ground_state": {"method": "r²SCAN+U", "program": "dft", "energy_above_hull_meV_per_atom": 6}, "notes_on_the_results": {"notes": ["By their coarse meshes of k-points, the list's energies can be several meV off.", "The runs in the list of orders had another structure, spin state or filling of the orbitals than the ground state, so their energies don't measure the coupling of its spins.", "The crystal's relaxation began in space group I4/mmm with 15 atoms in the primitive cell, and didn't keep that symmetry.", "The magnetic order is undecided, since an order that lay near or below parallel spins in rougher runs has no final run on this structure. The values are for the lowest that has one.", "This is the lowest state found from 19 collinear starts. The list's distances and energies, per U, are from rougher runs with fewer k-points, on the structure to which parallel spins first relaxed. With the two compared states relaxed and with the full k-points, the best other state (spins opposed in 1/3 of the pairs at 3.87 Å, all at 5.45 Å and all at 5.56 Å) lies 2.9 meV per U higher. The list leaves out further states, from +0.4 up.", "Parallel spins gain 67 meV per U by a distortion that changes the crystal's symmetry, to which an opposed order led. Much of that gain may come from another filling of the f orbitals, and not from the atoms' moves.", "Another order, which lay 3.0 meV per U below parallel spins in the rougher runs, has no final run on this state's structure. So their lead may be smaller.", "The electrons with a U may settle in several states, and this is the lowest that a search found in this cell. The orbitals with a U have less symmetry than the starting structure, and the atoms were free to follow. An order of f orbitals can distort a crystal far more here than it really does."]}}